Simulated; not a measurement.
{"formula": "Co2Ni3Rh2", "space_group": "C2/m", "property": "magnetic ground state among collinear orders", "method": {"name": "r²SCAN", "program": "dft", "known_error": "On metals of V to Ni other than oxides and halides in our tests, it told rightly whether a magnet has a net moment or is an antiferromagnet in 82 of 96, made strong magnets' net moments 14% too large on average, and gave moments to 13 of 22 that have no magnetic order. Its competing phases and elements may have used any of our builds. Put on one zero, their energies agreed within 0.13 meV per atom in nine of ten, but about one magnetic run in fifty ended in another state."}, "notes": ["The moments are spins alone, and a site's is that within a sphere whose radius is about 0.4 of its atom's shortest bond.", "A label such as Ni1 counts that element's sites, in the structure's order.", "Moments that are too large can reverse the polarisation's sign, as they do in iron.", "r²SCAN puts the magnetic metals Cr, Fe and Co too low in energy beside many of their compounds, so one that has been made can seem unstable, most of all where that element is among its competing phases.", "In our tests r²SCAN made most magnetic metals' net moments too large, a few by over half. A weak moment can be several times too large, and even a large one may not be real."], "caution": "Some of these results are doubtful; see the notes after them.", "structure": {"cell": {"a": 8.1, "b": 3.63, "c": 5.651, "beta": 97.83}, "sites": [["Co", "4i", 0.4289, 0, 0.2802], ["Ni", "2a", 0, 0, 0], ["Ni", "4i", 0.2873, 0, 0.8703], ["Rh", "4i", 0.1412, 0, 0.4192]], "relaxed_in": "r²SCAN", "starting_structure": "a calculated one from the Alexandria database"}, "values": {"magnetic_order": "ferromagnetic", "kind_of_order_is_decided_in_this_method": true, "net_moment_μB_per_formula_unit": 8.01, "magnetisation_T": 1.13, "site_moments_μB": {"Co": 2.14, "Ni1": 0.92, "Ni2": 0.89, "Rh": 0.77}, "spin_polarisation_at_fermi_level_percent": -65, "list_of_orders": [{"order": "parallel spins", "energy_meV_per_magnetic_atom": 0}, {"order": "spins opposed in none of the Co–Ni2 pairs at 2.44 Å, none of the Ni2–Ni2 pairs at 2.46 Å, none of the Co–Rh pairs at 2.55 Å and all of the Rh–Rh pairs at 2.58 Å (0.3 μB on Rh)", "energy_meV_per_magnetic_atom": 67}, {"order": "spins opposed in none of the Co–Ni2 pairs at 2.44 Å, all of the Ni2–Ni2 pairs at 2.46 Å, 1/3 of the Co–Rh pairs at 2.55 Å and none of the Rh–Rh pairs at 2.58 Å (0.4 to 0.9 μB on Ni and 0.5 μB on Rh)", "energy_meV_per_magnetic_atom": 99}, {"order": "spins opposed in all of the Co–Ni2 pairs at 2.44 Å and half of the Ni2–Ni2 pairs at 2.46 Å (0.3 μB on Ni and 0.1 μB on Rh)", "energy_meV_per_magnetic_atom": 140}]}, "ground_state": {"method": "r²SCAN", "program": "dft", "energy_above_hull_meV_per_atom": 45}, "notes_on_the_results": {"notes": ["By their coarse meshes of k-points, the list's energies can be several meV off.", "The polarisation is averaged over about 0.1 eV, and is negative since it favours the minority spin.", "This is the lowest state found from 36 collinear starts. The list's distances and energies, per Co or Ni atom, are from rougher runs with fewer k-points, on the structure relaxed from parallel spins. With the two compared states relaxed and with the full k-points, the best other state lies 63 meV per Co or Ni atom higher. The list leaves out further states, from +116 up.", "The ground state leaves out spin–orbit coupling, which is strong on Rh, and can change or remove the moments, and with them the order and any gap."]}}